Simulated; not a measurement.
{"formula": "TlHgCl3", "space_group": "Pnma", "property": "relaxed structure and ground state", "method": {"name": "PBE", "program": "dft", "in_general": "The crystal is relaxed with density functional theory in a plane-wave PAW code, using PBE, a GGA functional, with spin. DFT starts from a learned potential's guess (PET-MAD or PET-OMat) where that lies near the starting structure, and from the starting structure too where the guess goes far. A few collinear magnetic orders are tried wherever a moment survives, and the relaxation keeps the starting symmetry unless such an order lowers it. All this is at 0 K, for perfectly ordered crystals, without zero-point energy, spin–orbit coupling, a Hubbard U or long-range dispersion forces.", "caveats": ["Spin–orbit coupling, which is left out, may narrow this gap. In our tests on 202 insulators with thallium, pooled over methods from PBE and r²SCAN to hybrids and G₀W₀, it took 0.15 eV off the gap in the median, and up to 1.0."]}, "values": {"volume_Å3_per_atom": 32.74, "density_g_per_cm3": 5.19, "formation_energy_eV_per_atom": -0.83, "band_gap_eV": 2.87, "least_direct_gap_eV": 2.89, "magnetic_order": "none"}, "structure": {"cell": {"a": 10.09, "b": 4.536, "c": 14.309}, "sites": [["Tl", "4c", 0.0148, 0.25, 0.1499], ["Hg", "4c", 0.3313, 0.25, 0.964], ["Cl", "4c", 0.2339, 0.25, 0.8139], ["Cl", "4c", 0.3458, 0.25, 0.5279], ["Cl", "4c", 0.4557, 0.25, 0.1039]], "relaxed_in": "PBE", "starting_structure": "a calculated one from the Materials Project", "before_relaxation": {"space_group": "Pnma", "cell": {"a": 9.248, "b": 4.37, "c": 14.073}, "sites": [["Tl", "4c", 0.048, 0.25, 0.1662], ["Hg", "4c", 0.3273, 0.25, 0.9534], ["Cl", "4c", 0.2277, 0.25, 0.7953], ["Cl", "4c", 0.3445, 0.25, 0.5162], ["Cl", "4c", 0.4571, 0.25, 0.1034]]}}, "notes_on_the_results": {"notes": ["Relaxed TlHgCl₃: space group Pnma, 20 atoms in the primitive cell, 32.74 Å³ per atom, 5.19 g/cm³", "Neighbours: Tl has 6 Cl at 3.06 to 3.57 Å [2 more Cl at 4.13 Å]. Hg has 4 Cl (2 at 2.36 and 2 at 3.03 Å, the nearest two 172° apart) [HgCl₄, with angles of 92, 93, 97 and 172°; 2 more Cl at 3.27 Å]. Cl1 has 1 Hg at 2.36 Å and 2 Tl at 3.42 Å. Cl2 has 2 Hg at 3.03 Å and 3 Tl (1 at 3.06 and 2 at 3.19 Å). Cl3 has 1 Hg at 2.36 Å and 1 Tl at 3.57 Å (Hg–Cl–Tl 158°).", "The strongest bonds, judged by their lengths, form chains, and the shortest contact between those is Hg–Cl at 3.27 Å.", "DFT ends in this structure from a learned potential's guess, which lay near the starting structure.", "Formation energy: −0.830 eV per atom, from hcp Tl (space group P6_3/mmc), bcc Hg (space group Im-3m; PBE puts this form 12 meV per atom lower than α-Hg) and Cl₂ molecules.", "Magnetism: no moments survive from a start with parallel spins.", "Band gap (PBE): 2.87 eV, indirect, from Γ to the zone-boundary point k = (0.5, 0, 0.5). The least direct gap is 2.89 eV, at a point near k = (0.33, 0, 0.33). Spin–orbit coupling, which is left out, may narrow this gap. In our tests on 202 insulators with thallium, pooled over methods from PBE and r²SCAN to hybrids and G₀W₀, it took 0.15 eV off the gap in the median, and up to 1.0. Here k is in the reciprocal axes of the conventional cell."]}, "run_times": {"this_calculation": ["PBE single point (20 atoms, 16 k-points, spin-polarised): 12 s on 4 vCPUs (AMD EPYC).", "PBE relaxation, 2 runs (20 atoms, 16 k-points): 9 s (2 steps) and 26 s (11 steps) on 4 vCPUs (AMD EPYC).", "PBE relaxation (20 atoms, 60 k-points, 2 steps): 9 s on 16 vCPUs (AMD EPYC).", "PBE single point with band energies (20 atoms, 16 k-points, bands at 46 k-points): 10 s on 16 vCPUs (Intel Xeon).", "PBE single point with band energies, 3 runs (20 atoms, 16 k-points): from 8 s (bands at 7 k-points) to 11 s (bands at 16 k-points) on 4 vCPUs (AMD EPYC), summing to 28 s.", "Together these used 10 vCPU-minutes."]}}